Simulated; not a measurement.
{"formula": "La2GeWO8", "space_group": "I-4", "property": "dielectric response", "method": {"name": "r²SCAN perturbation theory, at 0 K", "program": "dft", "known_error": "In our tests against measurements, in r²SCAN, electronic permittivities under 5, in transition metals' compounds, were typically 10% off (4 crystals), and static ones under 20 were 4% off (85, mostly measured at room temperature)."}, "notes": ["The indices and the reflectance, at normal incidence, hold well below the gap and above the vibrations, and the polarisability is by Clausius and Mossotti's relation. A single permittivity is a mean over directions, and the single index and the reflectance follow from the mean electronic permittivity. The principal indices are listed lowest first, and the birefringence is their spread.", "Tensors have x along a and y in the plane of a and b, and a Born tensor is that of the atom at its site's listed position, with a row for each direction of the field. An element's sites are numbered in the structure's order.", "The listed frequencies are harmonic, at Γ and transverse, with each degenerate set given once. Stability away from Γ wasn't calculated.", "The values leave out spin–orbit coupling.", "The remaining notes are on the crystal's structure and ground state.", "In a wide-gap oxide of Ti, V, Nb, Ta, Mo or W, the gap in r²SCAN is typically 0 to 15% below the measured edge of absorption, by our tests."], "caution": "Some of these results are doubtful; see the notes after them.", "structure": {"cell": {"a": 5.301, "c": 11.676}, "sites": [["La", "2a", 0, 0, 0], ["La", "2c", 0, 0.5, 0.25], ["Ge", "2b", 0, 0, 0.5], ["W", "2d", 0, 0.5, 0.75], ["O", "8g", 0.1419, 0.2506, 0.8301], ["O", "8g", 0.153, 0.7652, 0.4156]], "relaxed_in": "r²SCAN", "starting_structure": "a guess, made by putting other elements into another crystal's structure, and relaxing or resizing it with learned potentials"}, "values": {"static_permittivity": 16.8, "electronic_permittivity": 4.14, "ionic_permittivity": 12.6, "refractive_index": 2.04, "principal_refractive_indices": [2.013, 2.047, 2.047], "birefringence": 0.034, "reflectance_below_the_gap": 0.116, "electronic_polarisability_Å3_per_formula_unit": 20.0, "static_permittivity_tensor": [[17.2, 0, 0], [0, 17.2, 0], [0, 0, 16.0]], "electronic_permittivity_tensor": [[4.19, 0, 0], [0, 4.19, 0], [0, 0, 4.05]], "born_charges_e": [{"site": "La1", "mean": 4.48, "tensor": [[4.38, -0.32, 0], [0.32, 4.38, 0], [0, 0, 4.68]]}, {"site": "La2", "mean": 4.43, "tensor": [[4.55, 0.08, 0], [-0.08, 4.55, 0], [0, 0, 4.21]]}, {"site": "Ge", "mean": 3.56, "tensor": [[3.54, 0.11, 0], [-0.11, 3.54, 0], [0, 0, 3.59]]}, {"site": "W", "mean": 5.32, "tensor": [[5.63, 0.12, 0], [-0.12, 5.63, 0], [0, 0, 4.69]]}, {"site": "O1", "mean": -2.18, "tensor": [[-1.82, 0.98, -0.24], [0.95, -2.76, 1.07], [-0.16, 0.93, -1.95]]}, {"site": "O2", "mean": -2.27, "tensor": [[-2.14, 0.43, 0.07], [0.45, -2.33, -0.41], [0.02, -0.52, -2.34]]}], "infrared_active_frequencies_cm-1": [49, 101, 130, 150, 164, 177, 208, 263, 278, 336, 340, 404, 411, 428, 640, 647, 782, 808], "permittivity_that_each_adds": [0.69, 1.35, 1.65, 2.74, 1.95, 0.07, 0.86, 0.54, 0.09, 1.06, 0.03, 0.01, 0.17, 0.21, 0.18, 0.41, 0.49, 0.13], "other_optical_frequencies_cm-1": [220, 260, 324, 473, 720, 932], "highest_polar_longitudinal_frequency_cm-1": 876}, "ground_state": {"method": "r²SCAN", "program": "dft", "energy_above_hull_meV_per_atom": 0, "magnetic_order": "none"}, "notes_on_the_results": {"notes": ["Of the 12.6 that the ions add to the mean permittivity, 2.74 comes from the vibration at 150 cm⁻¹ (kinetic energy 46% La, 27% O and 23% W), 1.95 from that at 164 cm⁻¹ (44% La, 29% Ge and 25% O) and 1.65 from that at 130 cm⁻¹ (56% La and 42% O). The lowest vibration that adds 0.1 or more is at 49 cm⁻¹ (53% W, 20% O and 19% La), and adds 0.69. The polar vibrations' mean frequency, weighted by what each adds and taken over inverse squares, is 129 cm⁻¹.", "The lowest optical vibration's kinetic energy is 53% W, 20% O and 19% La, and the highest one's 100% O.", "In this method a strain lowers the structure's energy, so it is mechanically unstable, and these values are for it undistorted."]}, "run_times": {"this_property": ["r²SCAN DFPT Γ-point phonons, permittivity and Born charges with their ground state (12 atoms, 75 k-points, further k-points of its own for the field's response): 21 s on 16 vCPUs (AMD EPYC)."]}}